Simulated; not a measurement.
{"formula": "Pb5Ti5O14", "space_group": "P1", "property": "point defect", "of": {"defect": "Pb vacancy", "site": ["Pb", "1a", 0.8039, 0.2216, 0.4088]}, "method": {"name": "r²SCAN supercell at one k-point, searched from several starting structures in PBEsol, corrected for its size, and set against HSE06's band edges", "program": "VASP 6.6.1, with our DFT code for the band edges and the permittivity, and pydefect 0.10.1 for the correction"}, "caution": "Some of these results are doubtful; see the notes after them.", "values": {"host_band_gap_eV": 1.38, "stable_charges": [2, 0, -2], "further_charges_may_be_stable": true, "transition_levels": [{"charges": "+2/0", "above_valence_band_eV": 0.5, "below_conduction_band_eV": 0.88}, {"charges": "0/-2", "above_valence_band_eV": 0.71, "below_conduction_band_eV": 0.67}], "formation_energy_with_fermi_level_at_valence_band_top_eV": {"+2": -1.17, "0": -0.18, "-2": 1.25}, "formation_energy_with_fermi_level_in_mid_gap_eV": -0.18, "growth_for_these_energies": {"favours_the_defect": "most", "chemical_potentials_from_elements_at_0_K_eV": {"Pb": 0.0}, "in_equilibrium_with": ["the phases into which the crystal would decompose, in its place", "elemental Pb"]}}, "structure": {"cell": {"a": 6.003, "b": 7.093, "c": 8.505, "alpha": 77.42, "beta": 72.6, "gamma": 82.58}, "sites": [["Pb", "1a", 0, 0, 0], ["Pb", "1a", 0.1799, 0.8269, 0.6375], ["Pb", "1a", 0.4112, 0.6271, 0.2199], ["Pb", "1a", 0.6113, 0.429, 0.8156], ["Pb", "1a", 0.8039, 0.2216, 0.4088], ["Ti", "1a", 0.0509, 0.5223, 0.0145], ["Ti", "1a", 0.226, 0.3504, 0.602], ["Ti", "1a", 0.4351, 0.1352, 0.2098], ["Ti", "1a", 0.6155, 0.9598, 0.7982], ["Ti", "1a", 0.8335, 0.7419, 0.4054], ["O", "1a", -0.0089, 0.2037, 0.6751], ["O", "1a", -0.0026, 0.6831, 0.1817], ["O", "1a", 0.0916, 0.5857, 0.4852], ["O", "1a", 0.1903, 0.4918, 0.7851], ["O", "1a", 0.2039, 0.9879, 0.285], ["O", "1a", 0.3009, 0.3761, 0.0868], ["O", "1a", 0.3989, 0.2881, 0.3832], ["O", "1a", 0.4219, 0.7766, 0.8882], ["O", "1a", 0.4803, 0.1863, 0.6861], ["O", "1a", 0.6016, 0.0802, 0.9836], ["O", "1a", 0.6103, 0.5847, 0.4809], ["O", "1a", 0.6917, 0.9776, 0.2868], ["O", "1a", 0.7962, 0.8851, 0.5879], ["O", "1a", 0.7973, 0.3976, 0.0805]], "relaxed_in": "r²SCAN", "starting_structure": "a calculated one from the Alexandria database"}, "ground_state": {"method": "r²SCAN", "program": "our DFT code", "energy_above_hull_meV_per_atom": 104, "magnetic_order": "none"}, "notes_on_the_results": {"notes": ["Its formation energy is below zero at every Fermi level, so either the crystal takes up this defect in bulk, or a competing phase that would limit it isn't listed.", "Charges from +2 to −2 were calculated, in a supercell of 72 atoms whose images lie 9.8 Å apart. There, at one mean-value k-point, away from Γ, VASP relaxed 17 defect structures with PBEsol, and then, with r²SCAN, the best at each charge that the defect held. A relaxation stops, often at its first step in the second functional, once it is predicted to gain under 4 meV more in the first or 8 meV in the second, and that gain is counted. One that runs out of steps may have up to 50 meV left. The size correction (after Kumagai and Oba) uses a static permittivity of 18 to 66 by axis. Of three sites it is on the one that is lowest at a charge of 0, by 0.03 and 0.04 eV in PBEsol. Its other charges were started only there, and on another site its levels may differ. Of the five sites that Pb has, only three were calculated.", "Aligned by the mean electrostatic potential, HSE06's valence-band top lies 0.13 eV below r²SCAN's, and its conduction-band bottom 0.55 eV above r²SCAN's, whose gap is 0.70 eV with the supercell's settings. These values leave out spin–orbit coupling, which widens the ground state's gap by 0.06 eV. Unless it is said below, a deep level stays put while those edges move, so its depth changes by that edge's shift.", "The level (+2/0) is where those two charges cross, but the charge +1 may be stable between them, since its electron might trap itself in so polar a crystal, and no distortion that would trap it was calculated. The charge of 0 may not be stable at all, since the state at a charge of +1 may lie lower. The level (0/−2) is where those two charges cross, but the charge −1 may be stable between them, since its hole might trap itself in so polar a crystal, and no distortion that would trap it was calculated. The charge of 0 may not be stable at all, since the state at a charge of −1 may lie lower.", "At a charge of 0, its 8 nearest O (at first 2.46 to 2.81 Å away) move by up to 0.3 Å outwards and 0.1 Å inwards. At a charge of +2, its 8 nearest O (at first 2.46 to 2.81 Å away) move by up to 0.3 Å outwards. At a charge of −2, its 8 nearest O (at first 2.46 to 2.81 Å away) move about 0.15 Å outwards.", "These energies put the crystal 104 meV per atom above its competing phases of other formulas, so it is taken as level with them, which narrows the chemical potentials' range or fixes them.", "These further numbers aren't settled. States at a charge of +1 and −1 aren't counted, since a carrier might trap itself more deeply. If they are counted, then by r²SCAN's own states, at +2, +1, 0, −1 and −2, the metastable (+2/+1) lies 0.60 eV above the valence-band top, and the metastable (−1/−2) lies 0.60 eV above the valence-band top.", "Two or more of the vacancy's holes can bond the anions around it in many ways, and the search began from few of those. In our tests on cations' vacancies a wider one lowered some states by over 1 eV, and changed the stable charges of 25 of 38, mostly by adding a positive one low in the gap. So at the charges that hold that many holes the energy may be too high, and a stable charge or a level may be missing or wrong. A separate search, for the crystal's doping limits, found this defect lower, with a formation energy at the valence-band top of −2.18 eV at a charge of +4, though perhaps on another site. So a stable charge or a level may be missing or wrong here.", "O₂ is taken as no richer than at 1000 K and 1 bar, and all else is at 0 K. With the Fermi level less than 0.58 eV above the valence-band top, or less than 0.76 eV below the conduction-band bottom, its energy is below zero, so it would form until it had pushed the Fermi level back. No growth is in equilibrium with so unstable a crystal. Its own atoms' chemical potentials are on average 0.10 eV higher than those that are used, and one element's may be many times that, which would shift the formation energies, but not the levels.", "The remaining notes are on the crystal's structure and ground state.", "At its size, the gap in r²SCAN is typically 20 to 40% too narrow, by our tests, and can be under half the real one."], "on_the_method": {"known_error": "This sort of defect wasn't checked systematically, but donors' levels deeper than 0.1 eV were 0.4 eV from measured ones on average, and anion vacancies' 0.6 eV; formation energies were 0.5 eV off for Schottky and Frenkel pairs, nearly all in halides, and a like calculation of neutral oxygen vacancies was 0.8 eV off."}}, "run_times": {"this_property": ["Our DFT code, r²SCAN single point (24 atoms, 32 k-points): 29 s on 4 vCPUs (AMD EPYC).", "Our DFT code, r²SCAN single point (24 atoms, 120 k-points): 26 s on 16 vCPUs (AMD EPYC).", "Our DFT code, HSE06 single point with band energies (24 atoms, 48 k-points, bands at 6 k-points): 5.8 min on 32 vCPUs (AMD EPYC).", "Our DFT code, r²SCAN single point with band energies (24 atoms, 60 k-points, bands at 4 k-points): 18 s on 16 vCPUs (AMD EPYC).", "Our DFT code, r²SCAN DFPT Γ-point phonons, permittivity and Born charges with their ground state (24 atoms, 75 k-points, further k-points of its own for the field's response): 4.3 min on 16 vCPUs (AMD EPYC).", "pydefect, finite-size charge corrections, 16 runs: 2 to 3 s each on 4 vCPUs (Intel Xeon), summing to 34 s.", "Its runs, timed or not, include those on the perfect crystal, and any on an element, but not those behind its hull of competing phases."]}}